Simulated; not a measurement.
{"formula": "Rb3PaU2O9", "space_group": "P-3m1", "property": "relaxed structure and formation energy", "method": {"name": "r²SCAN", "program": "dft", "known_error": "On compounds of Pa to Cm in our tests, with or without rVV10, it missed over 50 measured formation enthalpies by 0.07 to 0.08 eV per atom and 147 volumes by 2.2% on average. Its competing phases and elements may have used any of our builds. Put on one zero, their energies agreed within 0.13 meV per atom in nine of ten, but about one magnetic run in fifty ended in another state."}, "notes": ["A learned potential took the relaxation's first steps, and DFT finished it. No distortion of lower symmetry was looked for, except any that an order of spins or orbitals brings, so the crystal may be unstable against one.", "The values with spin–orbit coupling rest on a further run, with no atom moved and the spins started along c. All the others leave it out. With Pa to Cm we haven't tested the coupling's effect on the formation energy against measurement, and it can differ much between functionals and between programs.", "The hull is built from a list of measured and predicted phases of these elements, in the same method. Most of those were relaxed by a learned potential and then loosely by DFT, which in a few left the potential's cell as it was.", "In our tests the cohesive energies of Th to Cm missed by up to 1 eV per atom.", "A label such as Rb1 counts that element's sites, in the structure's order.", "The formation energy is relative to bcc Rb, tetragonal Pa, α-U and O₂ molecules.", "Our list of phases has no other structure of this formula, so none was compared.", "Few compounds of Pa have been made, so a missing competing phase is likelier than usual.", "A partly filled 5f shell has several states in r²SCAN, and a calculation can end in one that is up to 0.1 eV per atom above the lowest, with another gap and another ranking of the magnetic orders.", "The moments on uranium are the spins alone, without the orbital moment, which opposes the spin and is usually as large or larger. The real moments on uranium, and their order, may be quite different, or they may vanish.", "Protactinium and uranium have no stable isotopes, so this crystal is radioactive.", "With spin–orbit coupling a gap in r²SCAN is usually too narrow, so it needn't be nearer the real one than the gap without.", "r²SCAN can choose the wrong magnetic order, or give one to a crystal that really has none."], "values": {"formation_energy_eV_per_atom": -3.239, "energy_above_hull_meV_per_atom": 0, "cohesive_energy_eV_per_atom": 6.25, "band_gap_eV": 1.76, "gap_is_direct": false, "least_direct_gap_eV": 1.78, "density_g_per_cm3": 7.46, "volume_Å3_per_atom": 16.44, "magnetic_order": "antiferromagnetic", "kind_of_order_is_decided_in_this_method": true, "net_moment_μB_per_formula_unit": 0.0, "formation_energy_with_spin_orbit_eV_per_atom": -3.264, "band_gap_with_spin_orbit_eV": 1.32, "dimensions_of_bonding": 3, "is_polar": false, "nearest_neighbours_Å": {"U–O": 2.17, "Pa–O": 2.19, "Rb–O": 3.07}, "neighbours": {"Rb1": "12 O at 3.07 Å [RbO₁₂ cuboctahedron]", "Rb2": "12 O (9 at 3.07 and 3 at 3.08 Å) [RbO₁₂ cuboctahedron]", "Pa": "6 O at 2.19 Å [PaO₆ octahedron]", "U": "6 O at 2.17 Å [UO₆ octahedron]", "O1": "2 U at 2.17 Å (180° apart) and 4 Rb at 3.07 Å", "O2": "1 U at 2.17 Å, 1 Pa at 2.19 Å and 4 Rb (3 at 3.07 and 1 at 3.08 Å)"}, "shortest_distances_of_other_pairs_Å": {"Rb–U": 3.75, "Rb–Pa": 3.77}, "lowest_mixture_of_other_formulas": [{"formula": "RbUO3", "space_group": "Pm-3m", "share_of_atoms": 0.667, "formation_energy_eV_per_atom": -3.181, "structure_is_from": "the Materials Project"}, {"formula": "RbPaO3", "space_group": "Pm-3m", "share_of_atoms": 0.333, "formation_energy_eV_per_atom": -3.357, "structure_is_from": "the Materials Project"}], "energy_above_that_mixture_meV_per_atom": 0}, "structure": {"cell": {"a": 6.149, "c": 7.532}, "sites": [["Rb", "1a", 0, 0, 0], ["Rb", "2d", "1/3", "2/3", 0.3323], ["Pa", "1b", 0, 0, 0.5], ["U", "2d", "1/3", "2/3", 0.8346], ["O", "3e", 0.5, 0, 0], ["O", "6i", 0.1676, 0.8324, 0.668]], "relaxed_in": "r²SCAN", "before_relaxation": {"source": "a calculated one from the Alexandria database", "space_group": "P-3m1", "cell": {"a": 6.189, "c": 7.58}, "sites": [["Rb", "1a", 0, 0, 0], ["Rb", "2d", "1/3", "2/3", 0.3323], ["Pa", "1b", 0, 0, 0.5], ["U", "2d", "1/3", "2/3", 0.8346], ["O", "3e", 0.5, 0, 0], ["O", "6i", 0.1676, 0.8324, 0.668]]}}, "notes_on_the_results": {"notes": ["Through its 6 O, Pa shares corners with 6 U. Through its 6 O, U shares corners with 3 Pa and 3 U (U–O–U 180°). That count leaves out Rb.", "The band gap is indirect, from K to A. The least direct gap lies at A. r²SCAN puts the filled 5f levels of uranium too high and the empty ones too low, so the real gap may be much wider than r²SCAN's, as it was by 1.5 to 2 eV in our tests of three dioxides."]}, "run_times": {"relaxation_and_ground_state": ["The learned potential PET-OMat, first guess at the structure, which DFT may not use (15 atoms): 9 s on 4 vCPUs (AMD EPYC).", "r²SCAN single point, 9 runs: from 12 s (15 atoms, 36 k-points, spin-polarised, light settings) to 70 s (15 atoms, 144 k-points, spin-polarised) on 4 vCPUs (Intel Xeon), summing to 5.2 min.", "r²SCAN single point, 4 runs (30 atoms, spin-polarised, light settings): from 8 s (18 k-points) to 39 s (24 k-points) on 16 vCPUs, summing to 81 s.", "r²SCAN relaxation (15 atoms, 36 k-points, spin-polarised, 6 steps): 34 s on 16 vCPUs (Intel Xeon).", "r²SCAN single point with band energies, 2 runs (15 atoms, 144 k-points, spin-polarised): 9 s (bands at 7 k-points) and 44 s (bands at 39 k-points) on 16 vCPUs.", "r²SCAN single point with band energies (15 atoms, 36 k-points, bands at 9 k-points, spin-polarised): 31 s on 4 vCPUs (Intel Xeon).", "r²SCAN+SOC single point with band energies, 2 runs (15 atoms, 36 k-points): 21 s (bands at 9 k-points) and 55 s (with a search for the band edges over many further k-points) on 16 vCPUs (Intel Xeon).", "Together these used 89 vCPU-minutes."]}}